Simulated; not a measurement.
{"formula": "MnIn2Br6Cl2", "space_group": "C2/m", "property": "effective masses", "method": {"name": "r²SCAN+U+rVV10 without spin–orbit coupling or phonons, as the bare bands' conductivity masses, averaged over each edge's carriers at 300 K", "program": "The DFT code and BoltzTraP2 26.3.1"}, "notes": ["A carrier's mass is the harmonic mean over directions.", "The distance to the next band is the least at one k-point, among the states within 0.1 eV of the edge.", "The masses are averaged over magnetic domains.", "Spin–orbit coupling on its heavy atoms can change the masses markedly.", "The moments are held in their order, which a real crystal may have lost at 300 K. Another order, even of nearly the same energy, can halve or double a heavy mass.", "Values are capped at 50 mₑ. A heavier mass is only rough, and the interpolation's noise can make it far too light.", "These masses can depend strongly on the U, and with the same U two codes differed by a quarter in one of our tests. Real carriers in such a crystal may hop as small polarons, which are left out.", "The remaining notes are on the crystal's structure and ground state.", "In our tests on five chlorides and bromides, the gap in r²SCAN with a U was up to 1.5 eV too narrow.", "r²SCAN+U+rVV10 can choose the wrong magnetic order, or give one to a crystal that really has none."], "caution": "Some of these results are doubtful; see the notes after them.", "structure": {"cell": {"a": 14.033, "b": 7.738, "c": 6.411, "beta": 95.09}, "sites": [["Mn", "2a", 0, 0, 0], ["In", "4i", 0.1714, 0, 0.6121], ["Br", "4i", 0.3445, 0, 0.7145], ["Br", "8j", 0.0778, 0.2443, 0.7658], ["Cl", "4i", 0.1585, 0, 0.2339]], "relaxed_in": "r²SCAN+U+rVV10 (U = 1.7 eV on Mn)", "starting_structure": "a calculated one from the Open Quantum Materials Database"}, "values": {"electron_mass_mₑ": 0.45, "electron_masses_by_direction_mₑ": {"along a": 0.35, "along b": 0.45, "normal to the ab plane": 0.63}, "electron_density_of_states_mass_mₑ": 0.44, "effective_density_of_conduction_states_at_300_K_per_cm3": 7.4e+18, "distance_to_the_next_conduction_band_of_its_spin_eV": 0.62, "hole_mass_mₑ": 17, "hole_masses_by_direction_mₑ": {"along b": 9.9, "at 28° from c": 16, "at 8° from [101]": "over 50"}, "hole_density_of_states_mass_mₑ": 9.6, "effective_density_of_valence_states_at_300_K_per_cm3": 7.5e+20, "distance_to_the_next_valence_band_of_its_spin_eV": 0.2}, "ground_state": {"method": "r²SCAN+U+rVV10", "program": "dft", "energy_above_hull_meV_per_atom": 92, "magnetic_order": "antiferromagnetic"}, "notes_on_the_results": {"notes": ["Holes: 9.92 mₑ along b, 15.5 at 28° from c and 82 at 8° from [101], with a harmonic mean of 16.9. Their density-of-states mass, with all bands and valleys, is 9.61 mₑ. At the edge's own wavevector, the next band of its spin lies 0.30 eV lower. Among the states within 0.1 eV of the edge, that vertical distance falls to about 0.20 eV.", "The magnetic cell is twice as large as the crystal's primitive cell. That folds the bands, so the next band can be the same one, brought from another wavevector.", "The remaining notes are on the crystal's structure and ground state.", "The crystal's relaxation moved far from the starting structure."], "on_the_method": {"known_error": "We have no test on magnets or on bands as narrow as its holes', whose masses depend strongly on the functional and the U, and whose real carriers often hop as small polarons."}}, "run_times": {"this_property": ["r²SCAN+U+rVV10 single point with band energies, 6 runs (22 atoms, 64 k-points, spin-polarised): from 44 s (bands at 42 k-points) to 3.4 min (bands at 320 k-points) on 16 vCPUs (Intel Xeon), summing to 11 min.", "BoltzTraP2, band interpolation and Boltzmann transport (22 atoms, 16 bands, 512 irreducible k-points): 30 s on 4 vCPUs (AMD EPYC).", "Together these used 3.0 vCPU-hours."]}}